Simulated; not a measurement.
{"formula": "YNiCu2Ga", "space_group": "Imm2", "property": "optical response and colour of a metal", "method": {"name": "r²SCAN", "program": "dft", "known_error": "In our tests on 21 metals, its reflectance near 633 nm missed the measured one by 4 percentage points in the median, but by 19 to 28 in copper, TiN and AuAl₂, and in an earlier test by 38 in VN."}, "notes": ["The spectrum is that of independent particles, without local fields or spin–orbit coupling. The free electrons' damping isn't calculated, but taken as 0.1 eV. The transitions between bands are smeared by 0.1 eV, and their lifetimes, which would smooth peaks and dips, are left out.", "A reflectance is a flat surface's at normal incidence, and the colour is that of its mirror reflection in daylight. They and ε are means over polarisations. The film is free-standing and has that mean ε, and the sunlight is AM1.5G. The sphere is far smaller than the wavelength, and a value for a range is a mean over photon energy.", "r²SCAN puts the filled d bands of Cu too high, so any transitions from them begin too low, in a true metal by some tenths of an eV.", "The lowest plasmon is taken as the first energy at which ε₁ rises through zero with an ε₂ under 2, or under 5 if that zero is sharp. The strongest peak of energy loss can lie far higher. Over 8 eV ε₁ often grazes zero, so the plasmon can be many eV wide, and another zero could have counted. Its energy hasn't been tested against measurement."], "structure": {"cell": {"a": 3.834, "b": 3.925, "c": 10.529}, "sites": [["Y", "2a", 0, 0, 0], ["Ni", "2a", 0, 0, 0.3921], ["Cu", "2a", 0, 0, 0.6155], ["Cu", "2b", 0, 0.5, 0.2587], ["Ga", "2b", 0, 0.5, 0.756]], "relaxed_in": "r²SCAN", "starting_structure": "a calculated one from the Alexandria database"}, "values": {"unscreened_plasma_energy_of_free_electrons_eV": 5.53, "least_unscreened_plasma_energy_over_polarisations_eV": 3.86, "polarisation_of_plasmon_and_onset": "along b", "lowest_plasmon_eV": 13.49, "interband_onset_eV": null, "reflectance_percent": {"450 nm": 60, "550 nm": 61, "633 nm": 65, "650 nm": 66}, "permittivity_at_633_nm": {"ε1": -9.8, "ε2": 15}, "interband_ε2": {"0.5 eV": 114, "0.75 eV": 65, "1 eV": 36, "1.25 eV": 23, "1.5 eV": 18, "2 eV": 14, "3 eV": 7.9, "5 eV": 5.3}, "plasmonic_quality_−ε1/ε2_at_633_nm": 0.67, "colour_CIELAB": {"L*": 83, "a*": 1, "b*": 2, "C*": 3}, "sunlight_absorbed_by_an_opaque_piece_percent": 30, "daylight_through_a_10_nm_film_percent": 29, "width_of_hyperbolic_range_eV": 0.0, "absorption_of_a_small_sphere_in_water_um2_per_um3": {"400 to 700 nm": 22, "700 to 1350 nm": 4.1}, "mean_interband_ε2_from_800_to_2500_nm": 46}, "ground_state": {"method": "r²SCAN", "program": "dft", "energy_above_hull_meV_per_atom": 97, "magnetic_order": "none"}, "notes_on_the_results": {"notes": ["The free electrons' plasma energy is 5.53 eV (6.1 along a, 6.3 along b and 3.9 along c). The plasmon is given for light polarised along b, where the crystal conducts best. With the transitions between bands, the lowest plasmon lies at 13.49 eV, where that polarisation's ε₁ rises through zero and ε₂, with the free electrons' part, is 0.87.", "For light polarised along b, the ε₂ of the transitions between bands is already over 1 at 0.3 eV, the lowest energy that is looked at, so no onset is given. A clear window, in which it stays under 1 just above the plasmon, is looked for only where the plasmon lies under 5 eV.", "At 633 nm, depending on the polarisation, it reflects 65% along a, 64% along b and 67% along c, a contrast of 3 points.", "The absorption of a small sphere of it in water has no strong, clear peak between 0.5 and 5 eV, but rises to 89 μm² per μm³ by 5 eV. The sphere's plasmon needs ε₁ near −3.5 and a small ε₂."]}, "run_times": {"this_property": ["r²SCAN single point with independent-particle optics (5 atoms, 768 k-points, 384-point k-mesh for the optics, 78 bands, k·p interpolation between the k-points): 1.8 min on 4 vCPUs (Intel Xeon)."]}}